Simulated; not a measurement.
{"formula": "Y2RuIr3Si4", "space_group": "P-4m2", "property": "optical response and colour of a metal", "method": {"name": "r²SCAN", "program": "dft", "known_error": "In our tests on 21 metals, its reflectance near 633 nm missed the measured one by 4 percentage points in the median, but by 19 to 28 in copper, TiN and AuAl₂, and in an earlier test by 38 in VN."}, "notes": ["The spectrum is that of independent particles, without local fields or spin–orbit coupling. The free electrons' damping isn't calculated, but taken as 0.1 eV. The transitions between bands are smeared by 0.1 eV, and their lifetimes, which would smooth peaks and dips, are left out.", "A reflectance is a flat surface's at normal incidence, and the colour is that of its mirror reflection in daylight. They and ε are means over polarisations. The film is free-standing and has that mean ε, and the sunlight is AM1.5G. The sphere is far smaller than the wavelength, and a value for a range is a mean over photon energy.", "The lowest plasmon is taken as the first energy at which ε₁ rises through zero with an ε₂ under 2, or under 5 if that zero is sharp. The strongest peak of energy loss can lie far higher. Over 8 eV ε₁ often grazes zero, so the plasmon can be many eV wide, and another zero could have counted. Its energy hasn't been tested against measurement."], "structure": {"cell": {"a": 4.157, "c": 9.597}, "sites": [["Y", "2g", 0, 0.5, 0.2506], ["Ru", "1a", 0, 0, 0], ["Ir", "1b", 0.5, 0.5, 0], ["Ir", "2g", 0, 0.5, 0.6276], ["Si", "1c", 0.5, 0.5, 0.5], ["Si", "1d", 0, 0, 0.5], ["Si", "2g", 0, 0.5, 0.8755]], "relaxed_in": "r²SCAN", "starting_structure": "a calculated one from the Alexandria database"}, "values": {"unscreened_plasma_energy_of_free_electrons_eV": 4.2, "least_unscreened_plasma_energy_over_polarisations_eV": 2.18, "polarisation_of_plasmon_and_onset": "across c", "lowest_plasmon_eV": 19.92, "interband_onset_eV": null, "reflectance_percent": {"450 nm": 48, "550 nm": 47, "633 nm": 49, "650 nm": 49}, "permittivity_at_633_nm": {"ε1": 1.2, "ε2": 16}, "interband_ε2": {"0.5 eV": 56, "0.75 eV": 40, "1 eV": 29, "1.25 eV": 28, "1.5 eV": 15, "2 eV": 15, "3 eV": 11, "5 eV": 8.3}, "colour_CIELAB": {"L*": 74, "a*": 2, "b*": 0, "C*": 2}, "sunlight_absorbed_by_an_opaque_piece_percent": 44, "daylight_through_a_10_nm_film_percent": 30, "width_of_hyperbolic_range_eV": 0.0, "absorption_of_a_small_sphere_in_water_um2_per_um3": {"400 to 700 nm": 17, "700 to 1350 nm": 7.1}, "mean_interband_ε2_from_800_to_2500_nm": 33}, "ground_state": {"method": "r²SCAN", "program": "dft", "energy_above_hull_meV_per_atom": 47, "magnetic_order": "none"}, "notes_on_the_results": {"notes": ["The free electrons' plasma energy is 4.20 eV (4.9 across c and 2.2 along c). The plasmon is given for light polarised across c, where the crystal conducts best. That polarisation's ε₁ first rises through zero at 1.52 eV, but with an ε₂ of 12 that is too damped to count as a plasmon. The lowest zero that is sharp, or has little loss, is the plasmon at 19.92 eV.", "For light polarised across c, the ε₂ of the transitions between bands is already over 1 at 0.3 eV, the lowest energy that is looked at, so no onset is given. A clear window, in which it stays under 1 just above the plasmon, is looked for only where the plasmon lies under 5 eV.", "At 633 nm, by axis, ε is 2.9 + 16i across c and −2.3 + 15i along c. Depending on the polarisation, it reflects 47% across c and 53% along c, a contrast of 6 points.", "The absorption of a small sphere of it in water has no strong, clear peak between 0.5 and 5 eV, but rises to 45 μm² per μm³ by 5 eV. The sphere's plasmon needs ε₁ near −3.5 and a small ε₂.", "From 1.53 eV to 2.40 eV, ε₁ is negative for one polarisation and positive for another, and that is the widest of several such stretches. But to count as hyperbolic it has to be larger in size than ε₂ in both, and no such range is 0.05 eV wide. Within that stretch it comes nearest at 1.68 eV, where ε is 4.5 + 15i across c and −7.9 + 18i along c."]}, "run_times": {"this_property": ["r²SCAN single point with independent-particle optics (10 atoms, 384 k-points, 192-point k-mesh for the optics, 136 bands, k·p interpolation between the k-points): 65 s on 4 vCPUs (AMD EPYC)."]}}